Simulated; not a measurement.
{"formula": "AgSb2TeSe3", "space_group": "R-3m", "property": "lattice thermal conductivity", "of": {"temperature_K": 300}, "method": {"name": "the phonons' Boltzmann equation with three-phonon, four-phonon and isotope scattering but none by electrons, and wave-like tunnelling between branches, on forces from r²SCAN+rVV10", "program": "The DFT code, phono3py 4.13 and FourPhonon 1.3, with our own scripts for the force constants", "known_error": "In our tests near 300 K, some in PBEsol, crystals that were too anharmonic for this method or had imaginary modes came out at 0.3 to 4 times the measured value."}, "notes": ["Te and Se are ordered here on sites with like surroundings, over which a real sample may mix them at random. The conductivity is the ordered model's. Scattering by disorder is left out, so the disordered alloy's may be several times lower, above all where it mixes unlike masses.", "An element's sites are numbered in the order in which the structure lists them.", "The supercells' electrons are smeared by 0.2 eV, which weakens any anomaly that comes from the Fermi surface.", "Wavevectors q are in the reciprocal axes of the conventional cell.", "The values leave out spin–orbit coupling."], "caution": "Some of these results are doubtful; see the notes after them.", "values": {"conductivity_W_per_m_K": null}, "structure": {"cell": {"a": 8.225, "c": 20.486}, "sites": [["Ag", "6c", 0, 0, 0.3946], ["Sb", "3a", 0, 0, 0], ["Sb", "9d", 0.5, 0, 0.5], ["Te", "6c", 0, 0, 0.2577], ["Se", "18h", 0.1578, 0.8422, 0.0876]], "relaxed_in": "r²SCAN+rVV10", "starting_structure": "a calculated one from the Alexandria database"}, "ground_state": {"method": "r²SCAN+rVV10", "program": "dft", "energy_above_hull_meV_per_atom": 78, "magnetic_order": "none"}, "notes_on_the_results": {"notes": ["The conductivity isn't settled, since at 300 K the calculated widths of its phonons are on average 9.2% of their frequencies, and we trust this perturbation theory only up to 8%. The fitted force constants give no imaginary phonon.", "The solution itself came to 0.58 W/(m K), as a mean over directions. That and the figures below may be far off, and count as no values. In our tests, crystals that were too anharmonic mostly came out at 0.4 to 0.9 times their measured conductivities, but CuI at 4 times. The force constants were fitted to the forces in 86 randomly displaced supercells, without the long-range forces of Born charges, which need a gap.", "By direction, the solution came to 0.57 W/(m K) in the plane of a and b, and 0.59 along c.", "In r²SCAN+rVV10 the crystal has no gap, or one of under 0.1 eV. Heat that electrons carry, which is most of a good metal's, is left out, and so is their scattering of phonons. In our test, InAs, InSb and black phosphorus, whose calculated gaps are under 0.1 eV, came within 13% of their measured conductivities. Cu, TiC and θ-TaN came within 15% of the lattice's part in published calculations that have that scattering, but W was 4 times as high. Al was about 2 to 3.5 times as high as published even without it. TiN, HfN, TaC and NbC, which were checked for their high values, were 4 to 9 times as high as published lattice parts.", "The heat capacity is 1.41 MJ/(m³ K). In displacements as large as classical thermal motion's, the cubic forces are 23% of the harmonic ones. The strongest bonds set that figure, which says little of a loosely held atom. Over all the modes, most of which carry little heat, the phonons' widths are on average 9.2% of their frequencies. Four-phonon collisions make 14% of the scattering of those that carry the heat.", "Half of the heat is carried by phonons below 19 cm⁻¹, and nine tenths below 86, in a spectrum that reaches 204. Half is carried by free paths of over 11 nm, in modes that hold 0.72% of the heat capacity. Half is carried by phonons that are faster than 1.2 km/s, and half by those that live longer than 7.2 ps. These medians follow whichever modes still carry the heat, so more scattering can raise them.", "By frequency, in steps of 20 cm⁻¹ from zero, the shares of the heat are 53, 21, 9, 6, 4 and 4%, with 4% above 120. By branch, counted from the lowest at each wavevector, the first 6 carry 22, 28, 16, 2, 5 and 2%, and the other 36 together 25%.", "These are the 8 modes with the largest shares of the heat on this mesh of 729 wavevectors, each with its number of equivalent wavevectors, its frequency, speed and lifetime, and their joint share: branch 3 at q = (1/9, 0, 0), ×6, 18 cm⁻¹, 3.3 km/s, 15 ps, 7.3%; branch 2 at q = (1/9, 0, 0), ×6, 7 cm⁻¹, 1.5 km/s, 59 ps, 5.4%; branch 1 at q = (1/9, 0, 0), ×6, 5 cm⁻¹, 1.2 km/s, 58 ps, 3.6%; branch 2 at q = (0, 1/9, 1/3), ×6, 11 cm⁻¹, 1.4 km/s, 35 ps, 2.6%; branch 2 at q = (1/9, 0, 1/3), ×6, 11 cm⁻¹, 1.5 km/s, 26 ps, 2.5%; branch 2 at q = (1/9, 1/9, 1/3), ×12, 13 cm⁻¹, 1.4 km/s, 17 ps, 2.2%; branch 3 at q = (0, 0, 1/3), ×2, 18 cm⁻¹, 3.1 km/s, 13 ps, 2.1%; branch 1 at q = (1/9, 1/9, 1/3), ×12, 13 cm⁻¹, 1.6 km/s, 12 ps, 2.0%. The modes nearest Γ also stand for the longer waves that the mesh misses, so their shares, and those of the lowest frequencies, depend on the mesh.", "It would be 10% higher without four-phonon scattering, the same with one isotope of each element, and the same by relaxation times, which treat every collision as resisting the flow. Tunnelling between modes gives 41% of it, or 0.24 W/(m K), which is left out of the shares of the heat above. Our own correction for the longest sound waves, which phono3py's mesh samples poorly, gives 8% of the conductivity. In grains of 100 nm, whose walls scatter every phonon, it is 0.52 W/(m K), or 90% as much. That includes 0.24 W/(m K) of tunnelling, which was calculated again with the walls' scattering added to the modes' widths. Of the heat in those grains, tunnelling aside, half is carried below 22 cm⁻¹ and nine tenths below 98, and the lowest three branches carry 59%. With tunnelling, the conductivity within such a grain is 0.51 W/(m K) along a, 0.51 along b and 0.53 along c. Tunnelling isn't calculated again for the mean values without four-phonon scattering and with one isotope of each element, but is held at 0.24 W/(m K).", "By the fitted force constants, the lowest optical mode at Γ is 31 cm⁻¹, with 48% of its kinetic energy on Sb (31% on Sb2 and 17% on Sb1), 29% on Te and 21% on Se; and the lowest mode of the waves that double the cell, at q = (1/2, 0, 1/2), is 14 cm⁻¹, with 36% of its kinetic energy on Sb (20% on Sb2 and 17% on Sb1), 26% on Ag, 21% on Te and 17% on Se. Under 40 cm⁻¹ the fit can be off by tens of cm⁻¹, and can hide a weak instability. A mode can be low because its atoms are heavy, so these shares needn't show which atom is held most loosely.", "At 300 K its phonons are strongly damped. Heat then also shifts their frequencies, which is left out, and can change the value by a third or more.", "In its harmonic spectrum, by frozen waves, a mode at Γ or on the zone's boundary is too soft, beside the calculation's noise, to be sure of its frequency or that it's real."]}, "run_times": {"this_property": ["Drawing of randomly displaced supercells: 1 s on 4 vCPUs (Intel Xeon).", "r²SCAN+rVV10 single point, 90 runs: from 17 s (42 atoms, 18 k-points) to 2.0 min (42 atoms, 50 k-points) on 16 vCPUs, summing to 68 min.", "phono3py and FourPhonon, phonon Boltzmann transport with three-phonon scattering and randomly sampled four-phonon processes, after a fit of force constants to given forces (14 atoms, 729 three-phonon q-points): 5.9 min on 16 vCPUs (AMD EPYC).", "Together these used 20 vCPU-hours."]}}